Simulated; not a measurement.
{"formula": "BaMgSiO4", "space_group": "P6_3", "property": "effective masses", "method": {"name": "r²SCAN without spin–orbit coupling or phonons, as the bare bands' conductivity masses, averaged over each edge's carriers at 300 K", "program": "The DFT code and BoltzTraP2 26.3.1", "known_error": "We have no test on bands as narrow as its holes', whose masses depend strongly on the functional, and whose real carriers often hop as small polarons, while in our tests the electrons' masses of 12 semiconductors were 8% off HSE06's."}, "notes": ["A carrier's mass is the harmonic mean over directions.", "The distance to the next band is the least at one k-point, among the states within 0.1 eV of the edge.", "Values are capped at 50 mₑ. A heavier mass is only rough, and the interpolation's noise can make it far too light.", "The remaining notes are on the crystal's structure and ground state.", "The gap in r²SCAN is typically 20 to 30% too narrow, by our tests."], "values": {"electron_mass_mₑ": 0.49, "electron_masses_by_direction_mₑ": {"in the ab plane": 0.47, "along c": 0.51}, "electron_density_of_states_mass_mₑ": 0.48, "effective_density_of_conduction_states_at_300_K_per_cm3": 8.3e+18, "conduction_bottom_at": "Γ", "distance_to_the_next_conduction_band_eV": 1.2, "hole_mass_mₑ": 16, "hole_masses_by_direction_mₑ": {"in the ab plane": "over 50", "along c": 6.3}, "hole_density_of_states_mass_mₑ": 18, "effective_density_of_valence_states_at_300_K_per_cm3": 1.9e+21, "valence_top_at": "M", "distance_to_the_next_valence_band_eV": 0.0}, "structure": {"cell": {"a": 9.128, "c": 8.757}, "sites": [["Ba", "2a", 0, 0, 0], ["Ba", "2b", "1/3", "2/3", 0.0172], ["Ba", "2b", "1/3", "2/3", 0.5247], ["Mg", "6c", 0.0124, 0.3317, 0.2132], ["Si", "6c", 0.0116, 0.3398, 0.8179], ["O", "6c", 0.0619, 0.3498, 0.9982], ["O", "6c", 0.0908, 0.236, 0.7326], ["O", "6c", 0.0939, 0.5343, 0.7568], ["O", "6c", 0.194, 0.7632, 0.3005]], "relaxed_in": "r²SCAN", "starting_structure": "a calculated one from the Materials Project"}, "ground_state": {"method": "r²SCAN", "program": "dft", "energy_above_hull_meV_per_atom": 22, "magnetic_order": "none"}, "notes_on_the_results": {"notes": ["The valence band comes within 0.02 eV of its top at Γ too.", "Holes, whose edge lies at M: 60 mₑ in the ab plane and 6.28 along c, with a harmonic mean of 15.6. Their band comes within 0.02 eV of that edge at Γ, where the gap counts as direct. Their density-of-states mass, with all bands and valleys, is 18.1 mₑ. At the edge's own wavevector, the next band lies 0.02 eV lower. Among the states within 0.1 eV of the edge, that vertical distance falls to zero."]}, "run_times": {"this_property": ["r²SCAN single point with band energies, 5 runs (42 atoms, 3×3×3 k-mesh): from 22 s (bands at 15 k-points) to 2.6 min (bands at 320 k-points) on 16 vCPUs (AMD EPYC), summing to 7.6 min.", "BoltzTraP2, band interpolation and Boltzmann transport (42 atoms, 17 bands, 171 irreducible k-points): 4 s on 4 vCPUs (Intel Xeon).", "Together these used 2.0 vCPU-hours."]}}